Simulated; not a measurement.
{"formula": "SrPt2InSi", "space_group": "P4/nmm", "property": "relaxed structure and formation energy", "method": {"name": "r²SCAN", "program": "our DFT code", "known_error": "On alloys and other crystals with few anions or none in our tests, it missed measured formation enthalpies by 0.05 eV per atom and volumes by 1.5% on average. Its competing phases and elements may have used one too. Put on one zero, their energies agreed within 0.13 meV per atom in nine of ten, but about one magnetic run in fifty ended in another state."}, "notes": ["A learned potential took the relaxation's first steps, and DFT finished it. No distortion of lower symmetry was looked for, except any that an order of spins or orbitals brings, so the crystal may be unstable against one.", "The values with spin–orbit coupling rest on a further run, with no atom moved. All the others leave it out. In our tests on six compounds, our DFT code and VASP differed by 0.01 eV per atom on average in the coupling's effect on the formation energy.", "The hull is built from a list of measured and predicted phases of these elements, in the same method. Most of those were relaxed by a learned potential and then loosely by DFT, which in a few left the potential's cell as it was.", "In our tests the cohesive energies of 22 transition metals missed by 0.4 eV per atom on average, and a compound carries its elements' errors in proportion.", "The states at the Fermi level are averaged over about 0.1 eV.", "A label such as Pt1 counts that element's sites, in the structure's order.", "The formation energy is relative to fcc Sr (ferromagnetic in r²SCAN, unlike the real metal; the moments lower that metal by about 8 meV per Sr atom), fcc Pt, tetragonal In and diamond Si.", "Our list of phases has no other structure of this formula, so none was compared."], "values": {"formation_energy_eV_per_atom": -0.945, "energy_above_hull_meV_per_atom": 0, "cohesive_energy_eV_per_atom": 4.99, "band_gap_eV": 0.0, "states_at_fermi_level_per_eV_per_atom": 0.5, "unenhanced_sommerfeld_coefficient_mJ_per_K2_per_mol_of_atoms": 1.18, "density_g_per_cm3": 10.07, "volume_Å3_per_atom": 20.46, "magnetic_order": "none", "formation_energy_with_spin_orbit_eV_per_atom": -0.919, "band_gap_with_spin_orbit_eV": 0.0, "states_at_fermi_level_with_spin_orbit_per_eV_per_atom": 0.5, "dimensions_of_bonding": 3, "is_polar": false, "nearest_neighbours_Å": {"Pt–Si": 2.36, "Pt–In": 2.81, "Sr–Pt": 3.28}, "neighbours": {"Sr": "8 Pt (4 at 3.28 and 4 at 3.32 Å), 4 Si at 3.39 Å and 4 In at 3.54 Å [1 more Si at 3.63 Å]", "Pt1": "4 Si at 2.49 Å, 4 Pt at 3.12 Å and 4 Sr at 3.32 Å", "Pt2": "1 Si at 2.36 Å, 4 In at 2.81 Å and 4 Sr at 3.28 Å", "In": "4 Pt at 2.81 Å, 4 In at 3.12 Å and 4 Sr at 3.54 Å [cuboctahedron]", "Si": "5 Pt (1 at 2.36 and 4 at 2.49 Å) and 4 Sr at 3.39 Å [1 more Sr at 3.63 Å]"}, "shortest_distances_of_other_pairs_Å": {"Si–Si": 3.87}, "lowest_mixture_of_other_formulas": [{"formula": "SrPt2Si", "space_group": "Cmcm", "share_of_atoms": 0.4, "formation_energy_eV_per_atom": -1.045, "structure_is_from": "our own calculations"}, {"formula": "PtIn2", "space_group": "Fm-3m", "share_of_atoms": 0.3, "formation_energy_eV_per_atom": -0.608, "structure_is_from": "the Materials Project"}, {"formula": "SrPtSi", "space_group": "P2_13", "share_of_atoms": 0.3, "formation_energy_eV_per_atom": -1.095, "structure_is_from": "the Materials Project"}], "energy_above_that_mixture_meV_per_atom": -16}, "structure": {"origin_choice": 2, "cell": {"a": 4.413, "c": 10.509}, "sites": [["Sr", "2c", 0.25, 0.25, 0.2365], ["Pt", "2a", 0.75, 0.25, 0], ["Pt", "2c", 0.25, 0.25, 0.6659], ["In", "2b", 0.75, 0.25, 0.5], ["Si", "2c", 0.25, 0.25, 0.8907]], "relaxed_in": "r²SCAN", "before_relaxation": {"source": "a calculated one from the Open Quantum Materials Database", "space_group": "P4/nmm", "origin_choice": 2, "cell": {"a": 4.45, "c": 10.555}, "sites": [["Sr", "2c", 0.25, 0.25, 0.2357], ["Pt", "2a", 0.75, 0.25, 0], ["Pt", "2c", 0.25, 0.25, 0.6677], ["In", "2b", 0.75, 0.25, 0.5], ["Si", "2c", 0.25, 0.25, 0.8923]]}}, "notes_on_the_results": {"notes": ["The relaxed crystal is itself among the listed phases, one from OQMD.", "No lower state came from starting with parallel or opposed spins."]}, "run_times": {"relaxation_and_ground_state": ["The learned potential PET-MAD, first guess at the structure, which DFT may not use (10 atoms): 13 s on 4 vCPUs (AMD EPYC).", "Our DFT code, r²SCAN single point, 9 runs (10 atoms): from 10 s (192 k-points, light settings) to 32 s (192 k-points, spin-polarised, light settings) on 4 vCPUs (AMD EPYC), summing to 2.5 min.", "Our DFT code, r²SCAN single point, 3 runs (20 atoms, spin-polarised, light settings): from 14 s (98 k-points) to 19 s (96 k-points) on 16 vCPUs (AMD EPYC), summing to 47 s.", "Our DFT code, r²SCAN relaxation, 2 runs (10 atoms, 4 steps): 10 s (196 k-points) and 11 s (432 k-points) on 16 vCPUs (AMD EPYC).", "Our DFT code, r²SCAN single point with band energies (10 atoms, 256 k-points, bands at 121 k-points): 12 s on 16 vCPUs (AMD EPYC).", "Our DFT code, r²SCAN single point with density of states (10 atoms, 147 k-points, 1,176-point k-mesh for the density of states): 14 s on 16 vCPUs (AMD EPYC).", "Our DFT code, r²SCAN+SOC single point with density of states (10 atoms, 147 k-points, 1,176-point k-mesh for the density of states): 28 s on 16 vCPUs (AMD EPYC).", "Together these used 43 vCPU-minutes."]}}